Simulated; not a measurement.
{"formula": "InGaO2", "space_group": "R-3m", "property": "band gap", "method": {"name": "HSE06, without phonons or spin–orbit coupling, but for the values that name the coupling", "program": "dft", "known_error": "In our tests HSE06 closed several narrow gaps, of up to 0.3 eV, and an optical one of 0.75 eV. A zero can also be false where the real crystal has a lower symmetry."}, "notes": ["The calculation keeps the crystal's symmetry, so it could miss a gap that needs orbitals or charges to order, or atoms to pair.", "The change that spin–orbit coupling makes to the gap is from HSE06 made self-consistent with it.", "A gap that the coupling opens usually lies between inverted bands.", "Coordinates of k are in the reciprocal axes of the conventional cell."], "caution": "The crystal's structure or ground state is in some doubt; see the notes after the results.", "structure": {"cell": {"a": 2.988, "c": 19.594}, "sites": [["In", "3a", 0, 0, 0], ["Ga", "3b", 0, 0, 0.5], ["O", "6c", 0, 0, 0.1151]], "relaxed_in": "r²SCAN", "starting_structure": "a calculated one from the Alexandria database"}, "values": {"band_gap_eV": 0.0, "band_gap_with_spin_orbit_eV": 0.06, "gap_type_with_spin_orbit": "indirect", "valence_top_with_spin_orbit_at": "near k = (0.33, 0.34, 0.42)", "conduction_bottom_with_spin_orbit_at": "zone-boundary point k = (0.5, 0, 0.5)", "least_direct_gap_with_spin_orbit_eV": 0.36}, "ground_state": {"method": "r²SCAN", "program": "dft", "energy_above_hull_meV_per_atom": 49, "band_gap_eV": 0.0, "magnetic_order": "none"}, "notes_on_the_results": {"notes": ["The valence and conduction bands overlap, by at least 0.10 eV.", "The remaining notes are on the crystal's structure and ground state.", "The ground state's bands, in r²SCAN, touch or overlap only slightly, and that functional can close a real gap."]}, "run_times": {"this_property": ["HSE06 single point with band energies (4 atoms, 432 k-points, bands at 4 k-points): 11 s on 16 vCPUs (AMD EPYC).", "r²SCAN+SOC single point with band energies (4 atoms, 338 k-points, with a search for the band edges over many further k-points): 7 s on 4 vCPUs (AMD EPYC).", "HSE06+SOC single point with band energies, 4 runs (4 atoms, 432 k-points): from 69 s to 91 s (both of those: bands at 15 k-points) on 16 vCPUs (AMD EPYC), summing to 5.4 min.", "Together these used 90 vCPU-minutes."]}}